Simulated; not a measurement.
{"formula": "Cu2SiSe3", "space_group": "Cc", "property": "point defect", "of": {"defect": "Al on Si's site"}, "method": {"name": "r²SCAN supercell at one k-point, searched from several starting structures in PBEsol, corrected for its size, and set against HSE06's band edges", "program": "VASP 6.6.1, with our DFT code for the band edges and the permittivity, and pydefect 0.10.1 for the correction", "known_error": "Twenty-four acceptors' levels were 0.26 eV from measured ones on average, and mostly too deep; formation energies were 0.5 eV off for Schottky and Frenkel pairs, nearly all in halides, and a like calculation of neutral oxygen vacancies was 0.8 eV off."}, "notes": ["Charges from +1 to −1 were calculated, in a supercell of 48 atoms whose images lie 10.2 Å apart. There, at one mean-value k-point, away from Γ, VASP relaxed six defect structures with PBEsol, and then, with r²SCAN, the best at each charge that the defect held. A relaxation stops, often at its first step in the second functional, once it is predicted to gain under 4 meV more in the first or 8 meV in the second, and that gain is counted. One that runs out of steps may have up to 50 meV left. The size correction (after Kumagai and Oba) uses a static permittivity of 11.2 to 13.8 by axis.", "Only the nearest neighbours are listed, so longer bonds may be left out.", "The remaining notes are on the crystal's structure and ground state.", "r²SCAN puts Cu's and Ag's filled d levels too high, so such a compound's gap is typically 0.6 to 1.1 eV too narrow, and can close."], "structure": {"cell": {"a": 6.676, "b": 11.727, "c": 6.681, "beta": 108.48}, "sites": [["Cu", "4a", 0, 0.0867, 0], ["Cu", "4a", 0.0088, 0.2548, 0.5013], ["Si", "4a", 0.0262, 0.4151, 0.0227], ["Se", "4a", 0.3828, 0.4152, 0.1217], ["Se", "4a", 0.3876, 0.0786, 0.143], ["Se", "4a", 0.3875, 0.2418, 0.6251]], "relaxed_in": "r²SCAN", "starting_structure": "a calculated one from the Materials Project"}, "values": {"host_band_gap_eV": 1.4, "stable_charges": [0, -1], "transition_levels": [{"charges": "0/-1", "above_valence_band_eV": 0.05, "below_conduction_band_eV": 1.35, "kind": "shallow acceptor"}], "formation_energy_with_fermi_level_at_valence_band_top_eV": {"0": 0.58, "-1": 0.63}, "formation_energy_with_fermi_level_in_mid_gap_eV": -0.07, "growth_for_these_energies": {"favours_the_defect": "most", "chemical_potentials_from_elements_at_0_K_eV": {"Al": -1.75, "Si": -0.33}, "in_equilibrium_with": ["the phases into which the crystal would decompose, in its place", "solid Cu₃SiSe₄ from OQMD", "solid CuAlSe₂ from the Materials Project"]}}, "ground_state": {"method": "r²SCAN", "program": "our DFT code", "energy_above_hull_meV_per_atom": 19, "magnetic_order": "none"}, "notes_on_the_results": {"notes": ["Aligned by the mean electrostatic potential, HSE06's valence-band top lies 0.57 eV below r²SCAN's, and its conduction-band bottom 0.14 eV above r²SCAN's, whose gap is 0.68 eV with the supercell's settings. Unless it is said below, a deep level stays put while those edges move, so its depth changes by that edge's shift.", "The level (0/−1) is shallow: no deeper state of its hole was found by a search that began in PBEsol, and a hydrogen-like model with a calculated band mass of 0.51 free-electron masses binds it by roughly 0.046 eV.", "At a charge of −1, it has 4 Se at 2.33 to 2.48 Å, where Si had 4 Se at 2.26 to 2.41 Å.", "These energies put the crystal 19 meV per atom above its competing phases of other formulas, which is within the functional's error, so it is taken as level with them, which narrows the chemical potentials' range or fixes them.", "With the Fermi level less than 0.77 eV below the conduction-band bottom its energy is below zero, so it would form until it had pushed the Fermi level back."]}, "run_times": {"this_property": ["Our DFT code, r²SCAN single point (12 atoms, 36 k-points): 16 s on 4 vCPUs (AMD EPYC).", "Our DFT code, HSE06 single point with band energies (12 atoms, 4×4×4 k-mesh, bands at 1 k-point): 2.0 min on 16 vCPUs (AMD EPYC).", "Our DFT code, r²SCAN single point with band energies (12 atoms, 80 k-points, bands at 4 k-points): 26 s on 4 vCPUs (AMD EPYC).", "Our DFT code, r²SCAN DFPT Γ-point phonons, permittivity and Born charges with their ground state (12 atoms, 180 k-points, 180-point k-mesh for the density and further k-points of its own for the field's response): 3.1 min on 16 vCPUs (AMD EPYC).", "pydefect, finite-size charge corrections, 5 runs: 2 to 3 s each on 4 vCPUs (AMD EPYC), summing to 12 s.", "Its runs, timed or not, include those on the perfect crystal, and any on an element, but not those behind its hull of competing phases."]}}